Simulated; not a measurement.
{"formula": "LaY3N4", "space_group": "P2/c", "property": "relaxed structure and formation energy", "method": {"name": "r²SCAN", "program": "dft", "known_error": "On compounds other than oxides and halides in our tests, it missed measured formation enthalpies by 0.06 eV per atom and volumes by 1.6% on average. Its competing phases and elements may have used any of our builds. Put on one zero, their energies agreed within 0.13 meV per atom in nine of ten, but about one magnetic run in fifty ended in another state."}, "notes": ["A learned potential took the relaxation's first steps, and DFT finished it. No distortion of lower symmetry was looked for, except any that an order of spins or orbitals brings, so the crystal may be unstable against one.", "The hull is built from a list of measured and predicted phases of these elements, in the same method. Most of those were relaxed by a learned potential and then loosely by DFT, which in a few left the potential's cell as it was.", "In our tests the cohesive energies of 22 transition metals missed by 0.4 eV per atom on average, and a compound carries its elements' errors in proportion.", "A label such as Y1 counts that element's sites, in the structure's order.", "The formation energy is relative to double hcp La, hcp Y (ferromagnetic in r²SCAN, unlike the real metal; the moments lower that metal by about 40 meV per Y atom) and N₂ molecules.", "Our list of phases has no other structure of this formula, so none was compared."], "caution": "Some of these results are doubtful; see the notes after them.", "structure": {"cell": {"a": 6.129, "b": 7.083, "c": 6.119, "beta": 109.52}, "sites": [["La", "2e", 0, 0.1265, 0.25], ["Y", "2e", 0, 0.6212, 0.25], ["Y", "2f", 0.5, 0.3769, 0.25], ["Y", "2f", 0.5, 0.8692, 0.25], ["N", "4g", 0.2522, 0.3808, 0.5077], ["N", "4g", 0.2628, 0.1343, 0.9966]], "relaxed_in": "r²SCAN", "before_relaxation": {"source": "a calculated one from the Alexandria database", "space_group": "P2/c", "cell": {"a": 6.151, "b": 7.111, "c": 6.142, "beta": 109.49}, "sites": [["La", "2e", 0, 0.1267, 0.25], ["Y", "2e", 0, 0.6218, 0.25], ["Y", "2f", 0.5, 0.3762, 0.25], ["Y", "2f", 0.5, 0.8685, 0.25], ["N", "4g", 0.2523, 0.3788, 0.507], ["N", "4g", 0.2612, 0.135, 0.9968]]}}, "values": {"formation_energy_eV_per_atom": -1.808, "energy_above_hull_meV_per_atom": 44, "cohesive_energy_eV_per_atom": 6.24, "band_gap_eV": 0.61, "gap_is_direct": true, "least_direct_gap_eV": 0.61, "density_g_per_cm3": 6.12, "volume_Å3_per_atom": 15.65, "magnetic_order": "none", "dimensions_of_bonding": 3, "is_polar": false, "nearest_neighbours_Å": {"Y–N": 2.42, "La–N": 2.55}, "neighbours": {"La": "6 N (2 at 2.55 and 4 at 2.58 Å), 10 Y at 3.50 to 3.58 Å and 2 La at 3.55 Å [LaN₆ octahedron]", "Y1": "6 N (2 at 2.47, 2 at 2.48 and 2 at 2.50 Å), 4 La (1 at 3.50, 2 at 3.54 and 1 at 3.58 Å) and 8 Y (2 at 3.51, 2 at 3.52 and 4 at 3.53 Å) [YN₆ octahedron]", "Y2": "6 N (4 at 2.44 and 2 at 2.53 Å), 10 Y at 3.49 to 3.60 Å and 2 La at 3.54 Å [YN₆ octahedron]", "Y3": "6 N (2 at 2.42, 2 at 2.48 and 2 at 2.56 Å), 8 Y at 3.49 to 3.60 Å and 4 La (2 at 3.53 and 2 at 3.57 Å) [YN₆ octahedron, angles 85 to 93°]", "N1": "5 Y at 2.44 to 2.53 Å and 1 La at 2.55 Å", "N2": "4 Y at 2.42 to 2.56 Å and 2 La at 2.58 Å"}, "lowest_mixture_of_other_formulas": [{"formula": "YN", "space_group": "Fm-3m", "share_of_atoms": 0.75, "formation_energy_eV_per_atom": -1.959, "structure_is_from": "the Materials Project"}, {"formula": "LaN", "space_group": "I4mm", "share_of_atoms": 0.25, "formation_energy_eV_per_atom": -1.531, "structure_is_from": "our own calculations"}], "energy_above_that_mixture_meV_per_atom": 44}, "notes_on_the_results": {"notes": ["With a gap as narrow as this crystal's, r²SCAN can put the wrong valley lowest, as it does in Ge.", "Through its 6 N, La shares edges with 2 La and 10 Y, and corners with 6 Y. Through its 6 N, Y1 shares edges with 4 La and 8 Y, and corners with 6 Y (Y–N–Y 175 to 178°). Through its 6 N, Y2 shares edges with 2 La and 10 Y, and corners with 4 La and 2 Y (Y–N–Y 178°). Through its 6 N, Y3 shares edges with 4 La and 8 Y, and corners with 2 La and 4 Y (Y–N–Y 175 to 177°).", "The LaN in the mixture lies 12 meV per atom below a measured form, which is in space group Fm-3m (COD 1537959).", "No moments survive from a start with parallel spins.", "The band gap is direct, at Γ.", "At its size, the gap in r²SCAN is typically 20 to 40% too narrow, by our tests, and can be under half the real one."]}, "run_times": {"relaxation_and_ground_state": ["The learned potential PET-MAD, first guess at the structure, which DFT may not use (16 atoms): 9 s on 4 vCPUs (AMD EPYC).", "r²SCAN single point (16 atoms, 40 k-points, spin-polarised): 21 s on 4 vCPUs (AMD EPYC).", "r²SCAN single point, 2 runs (16 atoms): 10 s (192 k-points) and 10 s (144 k-points) on 16 vCPUs (AMD EPYC).", "r²SCAN relaxation (16 atoms, 72 k-points, 6 steps): 11 s on 16 vCPUs (AMD EPYC).", "r²SCAN single point with band energies, 2 runs (16 atoms, 90 k-points): 11 s (bands at 31 k-points) and 18 s (bands at 171 k-points) on 16 vCPUs (AMD EPYC).", "Together these used 18 vCPU-minutes."]}}